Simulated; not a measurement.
{"step": "CH2NH* → CH2N* + H*", "face": "C54-TiSi₂(131)", "about": "Part of a network of reactions for the thermal atomic layer deposition of TiSi2 on itself. The slab was cut from the crystal at rev-vdW-DF2's lattice (a = 4.805, b = 8.267, c = 8.541 Å), and is 7.5 Å thick, with its lowest 50% of atoms held and Si and Ti outermost. In rev-vdW-DF2 its surface energy is 10% above that of the lowest face that was tried, (111), at chemical potentials midway between those of the film's equilibria with its two neighbouring solids. In rev-vdW-DF2's tests of this slab with Cl, CO and an adatom, a finer k-mesh than the energies' moved an energy of adsorption by up to 0.01 eV (0.8%), a wider cell (where the site was the same) by 0.008 eV (0.5%), and more held layers by 0.01 eV (0.7%), where the percentages are of those energies' mean size. By rev-vdW-DF2's static energies this ending would take up more Si even at the film's Si-poor limit, so a lone fragment here binds to a face that would probably be partly covered. The film is taken to be this form of the crystal, though it may grow in another, or be amorphous.", "method": "Plane-wave PAW DFT in our DFT code. rev-vdW-DF2 made the structures and vibrations, from starts that learned potentials proposed, and r²SCAN+rVV10, optB88-vdW and RPBE are single points on those structures. optB88-vdW is close kin to rev-vdW-DF2, so their agreement shows little, and RPBE has no dispersion, so it binds large fragments too weakly. A star marks what is adsorbed. Each fragment is alone in its cell on a clean face, where a film that grows is crowded and rough. Energies are electronic, with no zero-point energy unless they say so. The slab is Ti24Si48, with its lowest 36 atoms held, in a cell of 1.11 nm² by 25 Å, with a dipole correction. Its k-mesh is 2×2 shifted for structures and 3×3 shifted for energies, which are extrapolated from a Gaussian smearing of 0.2 eV. Each energy had a search for lower electronic states. rev-vdW-DF2's also tested for a magnet, and the other methods have spin only where it found one. Wavenumbers are with the slab held still, so by the reduced mass the stretch of a bond to one of its atoms is too low, by up to about half where that atom is much the lighter. Reactants and products are each at their lowest found, and apart, from runs that aren't among those timed here. Free molecules and solids were relaxed in rev-vdW-DF2 too, in cells and meshes of their own, and each method has one cutoff for them and the slab. Atoms count as bonded within 1.22 times the sum of their covalent radii plus 0.1 Å, and hollows of different stacking aren't told apart.", "search": "The learned potential PET-MAD began 18 scans and 40 guesses with the bonds half made, and refined the lowest, which it also tried at 24 other places. Another learned potential climbed from 32 copies of the lowest tops. DFT tried 4 of the lowest paths, and a lower one may exist. Moves between sites and conformers are taken to be faster than the step. One calculator jumped between all these structures, which is the likely cause of any warning on its trajectory's energy.", "known_errors": ["Against 15 barriers of small molecules on Ru, Rh, Ir and NiAl, derived from measurements (three are those of functionals that match molecular beams, one of them RPBE), the mean absolute error was 0.41 eV (46% of the mean size) in rev-vdW-DF2, 0.50 (55%) in r²SCAN+rVV10, 0.35 (39%) in optB88-vdW and 0.16 (18%) in RPBE. On average rev-vdW-DF2 put the 7 from the gas 0.56 eV (77%) too low, the 5 splittings on the surface 0.29 eV (31%) too low and the 3 recombinations 0.28 eV (22%) too high. In rev-vdW-DF2, 29 differences between them of over 0.2 eV (0.87 on average) were 58% off, and 86% had the right sign. So rev-vdW-DF2 missed our pass mark (0.2 eV and 25%, with differences under 50% off and 85% right in sign). RPBE met it. Trends between faces are barely tested. No measured case had a halogen, a precursor or a large ligand, or was on Mo or a silicide.", "A random 162 steps were searched again on PET-MAD alone, about three times as hard and from another seed. In rev-vdW-DF2 its top was over 0.1 eV lower (about 14% of a typical barrier) in 24, and that much higher in 11. Only 10 of the lower ones were converged saddles that lead to the products, and those were at most 0.5 eV lower.", "As a test of the program alone, VASP made r²SCAN+rVV10 single points on the same structures for 1099 steps of smaller fragments without spin. Its barriers differed from our DFT code's by a mean 0.004 eV (0.6% of their mean size), and by at most 0.03."], "outcome": "The top is a saddle that was converged on DFT's forces, with a negative curvature along its mode. DFT relaxations from its two sides gave the structures before and after it. Those could stop at 0.05 eV/Å, so either may be a shelf and no true minimum.", "top_above_the_reactants_eV": {"rev-vdW-DF2": 1.46, "r²SCAN+rVV10": 1.6, "optB88-vdW": 1.44, "RPBE": 1.48, "range": "0.16 eV, 11% of their mean size (0.16 eV without RPBE)"}, "top_above_the_free_molecule_eV": {"rev-vdW-DF2": -0.8, "r²SCAN+rVV10": -0.84, "optB88-vdW": -0.79, "RPBE": 0.0, "range": "0.84 eV, 138% of their mean size (0.05 eV without RPBE)", "signs": "too near zero to tell"}, "reaction_energy_eV": {"rev-vdW-DF2": -0.23, "r²SCAN+rVV10": -0.19, "optB88-vdW": -0.26, "RPBE": -0.1, "range": "0.16 eV, 82% of their mean size (0.07 eV without RPBE)", "signs": "agree"}, "rates": {"about": "By transition-state theory, at kT/h over the highest in free energy of the top and the two sides, with no tunnelling, diffusion or count of equivalent paths. Where two fragments meet, a constant is per site, and is to be multiplied by both coverages. The adsorbate's atoms vibrate harmonically on a rigid slab, with imaginary modes and those under 50 cm⁻¹ raised to that, which understates the entropy of what is loosely bound.", "°C": [200, 300, 400], "forward": {"rev-vdW-DF2_zero_point_change_to_the_top_eV": -0.2, "rev-vdW-DF2_prefactor_over_the_top_at_300_°C_per_s": "1.2e+13", "log10_rate_constant_per_s": {"rev-vdW-DF2": [-0.3, 2.1, 3.8], "r²SCAN+rVV10": [-1.9, 0.8, 2.7], "optB88-vdW": [-0.2, 2.2, 3.9], "RPBE": [-0.6, 1.9, 3.6], "range": [1.7, 1.4, 1.2], "range_without_RPBE": [1.7, 1.4, 1.2]}}, "backward": {"rev-vdW-DF2_zero_point_change_to_the_top_eV": -0.03, "rev-vdW-DF2_prefactor_over_the_top_at_300_°C_per_s": "7.1e+12", "log10_rate_constant_per_s": {"rev-vdW-DF2": [-4.9, -1.7, 0.4], "r²SCAN+rVV10": [-6.1, -2.7, -0.4], "optB88-vdW": [-5.1, -1.9, 0.3], "RPBE": [-3.8, -0.9, 1.2], "range": [2.3, 1.8, 1.6], "range_without_RPBE": [1.2, 1.0, 0.8]}}, "from_the_gas": {"about": "Of an ideal gas that is trapped at every collision, and then either leaves or takes this step, on 15 sites a nm².", "collisions_per_site_and_s_at_10_Pa": [15000.0, 14000.0, 13000.0], "log10_chance_per_collision": {"rev-vdW-DF2": [0.0, 0.0, 0.0], "r²SCAN+rVV10": [0.0, 0.0, 0.0], "optB88-vdW": [0.0, 0.0, 0.0], "RPBE": [-3.8, -3.9, -3.9], "range": [3.8, 3.9, 3.9], "range_without_RPBE": [0.0, 0.0, 0.0]}}}, "in_rev-vdW-DF2": {"apart": {"CH2NH*": "C to 1 Si; N to 1 Si and 1 Ti", "CH2N*": "C to 1 Ti; N to 1 Si and 2 Ti", "H*": "H to 2 Ti"}, "along_the_path": {"before": {"eV_against_the_top_on_the_structures_mesh": -1.17, "parting_N4–H5_Å": 1.02, "bonded": "C to 1 Si; N to 1 Ti"}, "top": {"eV_against_the_top_on_the_structures_mesh": 0.0, "parting_N4–H5_Å": 1.6, "bonded": "C to 1 Si; N to 1 Ti; H to 1 Si and 1 Ti"}, "after": {"eV_against_the_top_on_the_structures_mesh": -0.44, "parting_N4–H5_Å": 2.46, "bonded": "C to 1 Si; N to 1 Si and 1 Ti; H to 1 Si and 1 Ti"}}, "at_the_top": {"bonds_to_the_slab_Å": {"C1–Si(s)": [1.96], "N4–Ti(s)": [1.82], "H5–Si(s)": [1.71], "H5–Ti(s)": [1.84]}, "own_bonds_Å": {"C1–H2": 1.11, "C1–H3": 1.1, "C1–N4": 1.41}, "bader_charge_e": -1.45, "bader_charges_e": {"C1": -0.18, "H2": 0.03, "H3": 0.05, "N4": -1.05, "H5": -0.29}, "work_function_eV": {"clean": 4.38, "with_it": 4.37}, "d_band_centre_of_the_bonded_atoms_when_clean_eV": 0.95, "largest_move_of_a_slab_atom_Å": 0.5, "wavenumbers_cm-1": "508i 160 257 482 499 547 613 694 1034 1082 1139 1325 1371 2893 2954", "structure_Å": "C1 0.00 0.00 1.95; H2 -0.57 -0.81 2.44; H3 0.03 0.88 2.62; N4 1.27 -0.38 1.47; H5 0.84 -1.70 0.70; Si(s) -0.76 0.53 0.22; Ti(s) 2.27 -0.78 0.01; Si(s) 0.69 -2.75 -0.64"}}, "notes": ["No barrier was sought between the gas and its adsorbed state."], "run_times": ["a search for a fragment's poses with the learned potential PET-MAD (77 atoms): 162 s on 16 vCPUs (AMD EPYC).", "a search for a step's saddles with the learned potential PET-MAD (77 atoms): 535 s on 16 vCPUs (Intel Xeon).", "rev-vdW-DF2 search for a saddle and its ends in our DFT code, with the learned potential PET-MAD choosing the steps, 2 runs (77 atoms): 573 to 590 s each on 16 vCPUs (AMD EPYC, Intel Xeon).", "rev-vdW-DF2 relaxation of a slab in our DFT code (72 atoms): 31 s on 16 vCPUs (AMD EPYC).", "rev-vdW-DF2 single point on a slab in our DFT code, with a search for lower electronic states, 3 runs (72 to 77 atoms): 14 to 415 s each on 16 vCPUs (AMD EPYC, Intel Xeon).", "r²SCAN+rVV10 single point on a slab in our DFT code, with a search for lower electronic states, 2 runs (72 to 77 atoms): 104 to 106 s each on 16 vCPUs (AMD EPYC).", "optB88-vdW single point on a slab in our DFT code, with a search for lower electronic states, 2 runs (72 to 77 atoms): 31 to 41 s each on 16 vCPUs (AMD EPYC).", "RPBE single point on a slab in our DFT code, with a search for lower electronic states, 2 runs (72 to 77 atoms): 40 to 45 s each on 16 vCPUs (AMD EPYC, Intel Xeon).", "searches for saddles and their ends with a learned potential, and not DFT (77 atoms): 17 s on one shared H100.", "rev-vdW-DF2 force constants of an adsorbate by finite differences in our DFT code (77 atoms): 330 s on 16 vCPUs (AMD EPYC)."]}